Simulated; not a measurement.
{"formula": "TbSF", "space_group": "P4/nmm", "property": "orbital make-up of the electronic states", "method": {"name": "r²SCAN, with Löwdin's projections of the states", "program": "our DFT code", "known_error": "In our tests on 61 crystals, our DFT code and VASP agreed within 0.05 eV on a centre and 1 point on a share nine times in ten, but another choice of orbitals often changes a share by 10 to 60% of itself, and typically moves a centre by 0.1 eV, or by 0.3 for an early metal's d and 0.7 for a metal's p."}, "notes": ["Our DFT code projects the states on free atoms' orbitals, made orthogonal by Löwdin's method, and our own script averages over energy, so counts and shares are approximate.", "A shell's centre is the mean energy of the middle 80% of its filled states, over all its element's atoms, and its marks are the means around their 10% and 90% points. Its count includes its share of the bonds, so a formally empty shell has one too.", "What a shell has below the lowest energy that is counted, as in the 2s bands of N, O and F, is left out, so its count can be short.", "Energies are from the valence-band top, and states are counted down to −12 eV. A shell may have gaps between its marks, so its centre is a mean and needn't be a level. Weight in a distant band can pull a mark far out, and the centre too.", "The shares of the highest filled and the lowest empty state are means over any states that are degenerate with them. Those within 0.3 eV can differ, since a flatter band nearby can outweigh that state.", "The rest of the states lies in shells that aren't named, such as most elements' outer s, or in no orbital, as between the atoms. Most metals' empty p shells aren't projected on, so their neighbours' counts and shares take in part of that weight.", "The d shell of Tb is wide enough to take in part of the neighbours' states, so its weight in the filled states can be too high.", "The remaining notes are on the crystal's structure and ground state.", "Tb is calculated as trivalent, with its 4f electrons held in the core, so their moment and levels are left out. Its PAW file is pslibrary's, regenerated with an added f projector that was set by agreement with VASP.", "Tb's filled 4f level can really lie above the anions' bands, and narrow the gap greatly.", "The gap in r²SCAN is typically 20 to 30% too narrow, by our tests."], "values": {"filled_shells": {"Tb 5d": {"electrons_per_atom": 1.5, "centre_eV": -3.95, "lower_mark_eV": -10.5, "upper_mark_eV": -1.0}, "S 3p": {"electrons_per_atom": 4.7, "centre_eV": -1.83, "lower_mark_eV": -3.3, "upper_mark_eV": -0.6}, "F 2p": {"electrons_per_atom": 5.6, "centre_eV": -5.91, "lower_mark_eV": -6.7, "upper_mark_eV": -4.7}}, "shares_within_0.3_eV_of_the_valence_band_top_percent": {"S 3p": 87, "Tb 5d": 6, "F 2p": 3, "the rest": 4}, "shares_within_0.3_eV_of_the_conduction_band_bottom_percent": {"Tb 5d": 87, "S 3p": 2, "the rest": 11}, "shares_of_the_highest_filled_state_percent": {"S 3p": 94, "Tb 5d": 3, "F 2p": 1, "the rest": 2}, "shares_of_the_lowest_empty_state_percent": {"Tb 5d": 89, "the rest": 11}}, "structure": {"origin_choice": 2, "cell": {"a": 3.791, "c": 6.813}, "sites": [["Tb", "2c", 0.25, 0.25, 0.2265], ["S", "2c", 0.25, 0.25, 0.6459], ["F", "2a", 0.75, 0.25, 0]], "relaxed_in": "r²SCAN", "starting_structure": "a measured one from the Crystallography Open Database"}, "ground_state": {"method": "r²SCAN", "program": "our DFT code", "energy_above_hull_meV_per_atom": 0, "magnetic_order_without_4f_moments": "none"}, "run_times": {"this_property": ["Our DFT code, r²SCAN single point with density of states (6 atoms, 196 k-points, 1,800-point k-mesh for the density of states): 14 s on 4 vCPUs (AMD EPYC)."]}}